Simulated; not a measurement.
{"formula": "LaYCu2Bi4", "space_group": "P4mm", "property": "electric field gradients and quadrupole couplings", "method": {"name": "r²SCAN+rVV10", "program": "dft", "known_error": "In our tests on 74 crystals, 83 quadrupole couplings of various elements lay typically 10% from the measured ones, and within 25% four times in five, though small ones can be far off."}, "notes": ["The gradients are for atoms at rest. Vzz is the tensor's principal value of largest size. A coupling is the size of eQVzz/h, for the isotope's tabulated quadrupole moment Q (Stone, IAEA, INDC(NDS)-0833, 2021, and for Bi arXiv:2503.19488). A site's number counts its element's sites in the structure's order. The gradients are calculated with harder PAW data than usual, which can change the gradients at elements other than Bi by about a tenth.", "Spin–orbit coupling is left out, which can move the gradients at and beside Bi. In our tests it moved some heavy elements' by next to nothing, and Bi's in Bi₂Se₃ by over half."], "caution": "Some of these results are doubtful; see the notes after them.", "structure": {"cell": {"a": 4.52, "c": 9.919}, "sites": [["La", "1a", 0, 0, 0], ["Y", "1b", 0.5, 0.5, 0.4764], ["Cu", "2c", 0.5, 0, 0.2489], ["Bi", "1a", 0, 0, 0.4032], ["Bi", "1b", 0.5, 0.5, 0.0919], ["Bi", "2c", 0.5, 0, 0.7319]], "relaxed_in": "r²SCAN+rVV10", "starting_structure": "a calculated one from the Open Quantum Materials Database"}, "values": {"sites": {"La": {"Vzz_1e21_V_per_m2": -0.1, "asymmetry": 0.0, "isotope": "139La", "quadrupole_coupling_size_MHz": 0.508, "highest_NQR_line_MHz": 0.109}, "Y": {"Vzz_1e21_V_per_m2": -1.61, "asymmetry": 0.0}, "Cu": {"Vzz_1e21_V_per_m2": 0.24, "asymmetry": 1.0, "isotope": "63Cu", "quadrupole_coupling_size_MHz": 1.29, "highest_NQR_line_MHz": 0.747}, "Bi1": {"Vzz_1e21_V_per_m2": 18.4, "asymmetry": 0.0, "Vzz_axis": "along c", "isotope": "209Bi", "quadrupole_coupling_size_MHz": 188, "highest_NQR_line_MHz": 31.3}, "Bi2": {"Vzz_1e21_V_per_m2": 25.3, "asymmetry": 0.0, "Vzz_axis": "along c", "isotope": "209Bi", "quadrupole_coupling_size_MHz": 258, "highest_NQR_line_MHz": 43.0}, "Bi3": {"Vzz_1e21_V_per_m2": -73.6, "asymmetry": 0.02, "Vzz_axis": "along c", "isotope": "209Bi", "quadrupole_coupling_size_MHz": 751, "highest_NQR_line_MHz": 125}}}, "ground_state": {"method": "r²SCAN+rVV10", "program": "dft", "energy_above_hull_meV_per_atom": 48, "magnetic_order": "none"}, "notes_on_the_results": {"notes": ["At Bi1, a coarser mesh of k-points changes the gradient by 7%.", "By Löwdin's projections, Bi1's p orbital along the axis of Vzz holds 1.24 electrons, and the two across it 1.30 each on average; Bi2's p orbital along the axis of Vzz holds 1.25 electrons, and the two across it 1.28 each on average; Bi3's p orbital along the axis of Vzz holds 1.35 electrons, and the two across it 1.00 each on average. These counts move charge from anions to cations, so they compare only between sites with like neighbours, and to about 0.03 electron. In our tests such counts followed large changes of a gradient, but not always those of about 10%.", "At La, Y and Cu, a coarser mesh of k-points may change the gradient by up to a quarter, or by 0.04 × 10²¹ V/m² where it is small.", "Where the asymmetry is near 1, Vzz's sign and axis say little."]}, "run_times": {"this_property": ["r²SCAN+rVV10 single point with electric field gradients, 2 runs (8 atoms, 800 eV cutoff): 45 s (968 k-points) and 82 s (1,960 k-points) on 16 vCPUs (AMD EPYC).", "r²SCAN+rVV10 single point (8 atoms, 432 k-points): 39 s on 4 vCPUs (AMD EPYC).", "Together these used 36 vCPU-minutes."]}}